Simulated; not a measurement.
{"series": "Capture at the (0/-1) level of Nb on a group-IV site, in several hosts", "what_changes": "the host", "about": "These values are gathered from the members' own records, and the series may have further members that aren't given here. A pair of members is compared in the methods that have both. The methods disagree on it if two put it in opposite orders, each by more than any stated margin, and it's otherwise too close to tell if one is within that margin. Signs are counted likewise. A percentage is null where the mean size is within the margin. Agreement between methods doesn't show that they're right.", "quantities": [{"quantity": "the level above the valence band, in eV", "methods_and_checks": ["DFT, in supercells of 120 to 224 sites, with the screened hybrid HSE06, r²SCAN with 1/ε∞ of exact exchange (DD-r²SCAN), the middle-range hybrid HISS and plain r²SCAN. Each has its own band edges and its own curves, along the line between the two charges' minima. A small v is a vacancy. HSE06's levels passed their lab check, missing 55 measured ones, mostly in Si, Ge and GaN, by 0.13 eV on average (10% of the gap), while HISS's and r²SCAN's failed it. HSE06's differences within a host missed by 0.14 eV, nearly their own mean size, its only three in oxides were about 0.4 eV too shallow, and no gate oxide or silicon nitride was checked."], "members": [{"member": "Nb_Ge in germanium", "note": "It's outside the gap in r²SCAN.", "HSE06": 0.15, "DD-r²SCAN": 0.08, "HISS": 0.27, "r²SCAN": -0.01}, {"member": "Nb_Si in SiGe, ordered as zinc blende (the real alloy is random)", "HSE06": 0.45, "DD-r²SCAN": 0.39, "HISS": 0.6, "r²SCAN": 0.25}, {"member": "Nb_Si in silicon", "HSE06": 0.65, "DD-r²SCAN": 0.58, "HISS": 0.85, "r²SCAN": 0.38}, {"member": "Nb_Si in 4H-SiC", "note": "It lies on the quasi-cubic site of Si.", "HSE06": 2.82, "DD-r²SCAN": 2.94, "HISS": 3.13, "r²SCAN": 2.42}, {"member": "Nb_C in diamond", "HSE06": 3.68, "DD-r²SCAN": 3.75, "HISS": 4.13, "r²SCAN": 3.08}], "agreement": {"all methods": {"on_each_member's_sign": {"agree": 4, "disagree": 0, "too_close_to_tell": 1}, "on_each_pair's_order": {"agree": 10, "disagree": 0}}, "DD-r²SCAN against HSE06": {"on_each_member's_sign": {"agree": 5, "disagree": 0}, "on_each_pair's_order": {"agree": 10, "disagree": 0}, "mean_difference": -0.002, "mean_absolute_difference_as_percent_of_the_mean_size": 5.0, "mean_absolute_difference_in_changes_between_members_as_percent_of_their_mean_size": 5.5}, "HISS against HSE06": {"on_each_member's_sign": {"agree": 5, "disagree": 0}, "on_each_pair's_order": {"agree": 10, "disagree": 0}, "mean_difference": 0.246, "mean_absolute_difference_as_percent_of_the_mean_size": 15.9, "mean_absolute_difference_in_changes_between_members_as_percent_of_their_mean_size": 8.7}, "r²SCAN against HSE06": {"on_each_member's_sign": {"agree": 4, "disagree": 0, "too_close_to_tell": 1}, "on_each_pair's_order": {"agree": 10, "disagree": 0}, "mean_difference": -0.326, "mean_absolute_difference_as_percent_of_the_mean_size": 21.0, "mean_absolute_difference_in_changes_between_members_as_percent_of_their_mean_size": 11.5}}}, {"quantity": "the mean of the two charges' relaxation energies, in eV", "methods_and_checks": ["DFT, in supercells of 120 to 224 sites, with the screened hybrid HSE06, r²SCAN with 1/ε∞ of exact exchange (DD-r²SCAN), the middle-range hybrid HISS and plain r²SCAN. Each has its own band edges and its own curves, along the line between the two charges' minima. A small v is a vacancy. These missed their lab check: 20 in HSE06, mostly in GaN, were too large by 0.17 eV on average (53% of their mean), as an offset and not a factor, though changes within a host were good to 28%."], "members": [{"member": "Nb_Ge in germanium"}, {"member": "Nb_Si in SiGe, ordered as zinc blende (the real alloy is random)"}, {"member": "Nb_Si in silicon"}, {"member": "Nb_Si in 4H-SiC", "note": "It lies on the quasi-cubic site of Si.", "HSE06": 0.35, "DD-r²SCAN": 0.35, "HISS": 0.39, "r²SCAN": 0.32}, {"member": "Nb_C in diamond", "HSE06": 0.05, "DD-r²SCAN": 0.05, "HISS": 0.06, "r²SCAN": 0.05}]}, {"quantity": "the classical barrier to capturing an electron, in eV, where the level is in the gap and the curves give one under 2.5", "methods_and_checks": ["DFT, in supercells of 120 to 224 sites, with the screened hybrid HSE06, r²SCAN with 1/ε∞ of exact exchange (DD-r²SCAN), the middle-range hybrid HISS and plain r²SCAN. Each has its own band edges and its own curves, along the line between the two charges' minima. A small v is a vacancy. These missed their lab check: half of 16 in HSE06 were 0.12 to 2.3 eV where the measured activation energy is under 0.09, so a high one doesn't show that the real capture is slow."], "members": [{"member": "Nb_Ge in germanium", "note": "HSE06's is over 2.5."}, {"member": "Nb_Si in SiGe, ordered as zinc blende (the real alloy is random)", "note": "HSE06's is over 2.5."}, {"member": "Nb_Si in silicon"}, {"member": "Nb_Si in 4H-SiC", "note": "It lies on the quasi-cubic site of Si.", "HSE06": 0.0, "DD-r²SCAN": 0.05, "r²SCAN": 0.01}, {"member": "Nb_C in diamond", "note": "HSE06's is over 2.5."}]}, {"quantity": "the classical barrier to capturing a hole, in eV, where the level is in the gap and the curves give one under 2.5", "methods_and_checks": ["DFT, in supercells of 120 to 224 sites, with the screened hybrid HSE06, r²SCAN with 1/ε∞ of exact exchange (DD-r²SCAN), the middle-range hybrid HISS and plain r²SCAN. Each has its own band edges and its own curves, along the line between the two charges' minima. A small v is a vacancy. These missed their lab check: half of 16 in HSE06 were 0.12 to 2.3 eV where the measured activation energy is under 0.09, so a high one doesn't show that the real capture is slow."], "members": [{"member": "Nb_Ge in germanium", "note": "HISS's rests on an extended curve.", "DD-r²SCAN": 0.02}, {"member": "Nb_Si in SiGe, ordered as zinc blende (the real alloy is random)", "note": "HSE06's, DD-r²SCAN's and HISS's rest on an extended curve."}, {"member": "Nb_Si in silicon", "note": "HSE06's is over 2.5. r²SCAN's rests on an extended curve."}, {"member": "Nb_Si in 4H-SiC", "note": "It lies on the quasi-cubic site of Si. HSE06's is over 2.5."}, {"member": "Nb_C in diamond", "note": "HSE06's is over 2.5."}]}]}